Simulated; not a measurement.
{"formula": "Cm(OH)2Br", "space_group": "P2_1/m", "property": "relaxed structure and formation energy", "method": {"name": "r²SCAN", "program": "dft", "known_error": "On compounds of Pa to Cm in our tests, with or without rVV10, it missed over 50 measured formation enthalpies by 0.07 to 0.08 eV per atom and 147 volumes by 2.2% on average."}, "notes": ["DFT took every step of the relaxation. No distortion of lower symmetry was looked for, except any that an order of spins or orbitals brings, so the crystal may be unstable against one.", "The values with spin–orbit coupling rest on a further run, with no atom moved and the spins started along c. All the others leave it out. With Pa to Cm we haven't tested the coupling's effect on the formation energy against measurement, and it can differ much between functionals and between programs.", "The hull is built from a list of measured and predicted phases of these elements, in the same method. Most of those were relaxed by a learned potential and then loosely by DFT, which in a few left the potential's cell as it was.", "In our tests the cohesive energies of Th to Cm missed by up to 1 eV per atom.", "The density takes Cm's mass number as 247.", "The formation energy leaves out zero-point energy, which matters with so much hydrogen.", "A label such as O1 counts that element's sites, in the structure's order.", "Our list of phases has no other structure of this formula, so none was compared.", "Nearly all the compounds of Cm from which the hull is built are copies of like elements' compounds, so a missing competing phase is likelier than usual.", "Curium has no stable isotope, so this crystal is radioactive.", "Its gap is called direct or indirect in the zone of the magnetic cell, which is twice as large as the crystal's primitive cell and folds its bands.", "The gap in r²SCAN is typically 20 to 30% too narrow, by our tests.", "With spin–orbit coupling a gap in r²SCAN is usually too narrow, so it needn't be nearer the real one than the gap without.", "r²SCAN can choose the wrong magnetic order, or give one to a crystal that really has none."], "values": {"formation_energy_eV_per_atom": -2.091, "energy_above_hull_meV_per_atom": 0, "cohesive_energy_eV_per_atom": 4.67, "band_gap_eV": 4.14, "gap_is_direct": false, "least_direct_gap_eV": 4.19, "density_g_per_cm3": 7.49, "volume_Å3_per_atom": 13.33, "magnetic_order": "antiferromagnetic", "kind_of_order_is_decided_in_this_method": true, "net_moment_μB_per_formula_unit": 0.0, "formation_energy_with_spin_orbit_eV_per_atom": -2.075, "band_gap_with_spin_orbit_eV": 3.75, "dimensions_of_bonding": 3, "is_polar": false, "nearest_neighbours_Å": {"O–H": 0.97, "Cm–O": 2.4, "H–Br": 2.63}, "neighbours": {"Cm": "6 O (1 at 2.40, 3 at 2.46 and 2 at 2.50 Å) and 3 Br (2 at 3.11 and 1 at 3.35 Å)", "O1": "1 H at 0.97 Å and 3 Cm (1 at 2.40 and 2 at 2.50 Å)", "O2": "1 H at 0.97 Å and 3 Cm at 2.46 Å", "H1": "1 O at 0.97 Å, facing 2 Br at 2.63 Å (O–H···Br 126°)", "H2": "1 O at 0.97 Å, facing 1 Br at 2.84 Å (O–H···Br 169°)", "Br": "2 H at 2.63 Å (bonded to other atoms) and 3 Cm (2 at 3.11 and 1 at 3.35 Å)"}, "shortest_distances_of_other_pairs_Å": {"Cm–Cm": 3.89}, "lowest_mixture_of_other_formulas": [{"formula": "CmBr3·6H2O", "space_group": "P2/c", "share_of_atoms": 0.407, "formation_energy_eV_per_atom": -1.272, "structure_is_by_analogy": true}, {"formula": "CmOBr", "space_group": "P4/nmm", "share_of_atoms": 0.333, "formation_energy_eV_per_atom": -3.057, "structure_is_by_analogy": true}, {"formula": "Cm(OH)3", "space_group": "P6_3/m", "share_of_atoms": 0.259, "formation_energy_eV_per_atom": -1.995, "structure_is_by_analogy": true}], "energy_above_that_mixture_meV_per_atom": -37}, "structure": {"cell": {"a": 6.273, "b": 3.889, "c": 7.059, "beta": 111.71}, "sites": [["Cm", "2e", 0.195, 0.25, 0.3761], ["O", "2e", 0.0681, 0.25, 0.6573], ["O", "2e", 0.6038, 0.25, 0.4242], ["H", "2e", 0.1861, 0.25, 0.7925], ["H", "2e", 0.6137, 0.25, 0.2908], ["Br", "2e", 0.7342, 0.25, 0.9398]], "relaxed_in": "r²SCAN", "before_relaxation": {"source": "a guess, made by putting other elements into another crystal's structure, with its cell estimated from like compounds, by learned potentials and a fit to DFT's volumes", "space_group": "P2_1/m", "cell": {"a": 6.314, "b": 3.897, "c": 7.105, "beta": 111.15}, "sites": [["Cm", "2e", 0.2, 0.25, 0.384], ["O", "2e", 0.0641, 0.25, 0.6576], ["O", "2e", 0.6028, 0.25, 0.4223], ["H", "2e", 0.1765, 0.25, 0.7969], ["H", "2e", 0.61, 0.25, 0.2855], ["Br", "2e", 0.7335, 0.25, 0.9371]]}}, "notes_on_the_results": {"notes": ["Through its 6 O and 3 Br, Cm shares faces with 2 Cm, and edges with 6 Cm.", "The formation energy is relative to antiferromagnetic distorted double hcp Cm, O₂ molecules, H₂ molecules and solid Br₂.", "The relaxed crystal is itself among the listed phases, one built by analogy with a form of GdO₂H₂Br."]}, "run_times": {"relaxation_and_ground_state": ["r²SCAN single point, 15 runs (spin-polarised): from 9 s (12 atoms, 48 k-points, light settings) to 24 s (24 atoms, 24 k-points, light settings) on 4 vCPUs, summing to 3.5 min.", "r²SCAN single point, 4 runs (24 atoms, spin-polarised, light settings): from 6 s to 8 s (both of those: 24 k-points) on 16 vCPUs (AMD EPYC), summing to 28 s.", "r²SCAN relaxation, 4 runs (spin-polarised): from 23 s (12 atoms, 240 k-points, 2 steps) to 1.8 min (24 atoms, 120 k-points, 4 steps) on 16 vCPUs (AMD EPYC), summing to 3.4 min.", "r²SCAN single point with band energies, 3 runs (24 atoms, spin-polarised): from 15 s (24 k-points, bands at 14 k-points) to 46 s (120 k-points, bands at 145 k-points) on 16 vCPUs (AMD EPYC), summing to 89 s.", "r²SCAN+SOC single point with band energies, 2 runs (24 atoms, 24 k-points): 85 s (bands at 14 k-points) and 10 min (with a search for the band edges over many further k-points) on 16 vCPUs (AMD EPYC).", "Together these used 4.7 vCPU-hours."]}}